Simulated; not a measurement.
{"property": "how strain changes a point defect's energies", "host": "B2 NiAl", "formula": "NiAl", "defect": "Ni on a site of Al", "symbol": "Ni_Al", "method": "Plane-wave PAW DFT, in a supercell of 128 sites with 6×6×6 k-points, Methfessel–Paxton smearing of 0.2 eV and the defect's own symmetry, at 0 K and without vibrations, dispersion or spin–orbit coupling. It started on that site and was rattled and relaxed, and no other site was searched. PBEsol relaxed the atoms to 0.005 eV/Å without strain, and to 0.01 at each strain of the series. r²SCAN and RPBE each moved the atoms again, without strain. Each method has its own lattice and elastic constants, and its cutoff's middle is 390 eV in PBEsol, 570 eV in r²SCAN and 390 eV in RPBE. Each relaxed cell was searched for lower electronic states of that symmetry. A strained one starts from the unstrained structure and magnetic order, so another form may come lower under strain. Dipoles come from the stress less the perfect supercell's, averaged over the defect's own symmetry.", "known_error": "On about 4×4×4 k-points the main method (PBEsol, or RPBE in Fe, Co and Ni) missed 63 measured volumes of solutes and vacancies in elemental metals by just over 25% of their mean size on average, with every clear sign right, which narrowly fails a mark that was set beforehand. It was worst in iron and for both vacancies that were checked, whose contractions came out about twice the measured ones. No compound was checked. The series' departures from straight lines depend on the k-mesh, and are unsure.", "definitions": "Strain and stress are positive in tension. The conventional cell's a lies along x and its b in the plane of x and y, and tensors are listed as xx, yy, zz, yz, xz and xy. The elastic dipole is minus the formation energy's slope in the strain, with the atoms' chemical potentials fixed. The relaxation volume is that energy's slope in the pressure, where 1 Å³ is 6.24 meV/GPa. It's the crystal's change of volume at a fixed number of sites. An atom's listed neighbours are only its nearest, and may leave out bonds that are over about a tenth longer. Under biaxial strain the crystal is a film on the named plane with a free face, and under uniaxial stress a bar along the named direction with free sides, both by linear elasticity.", "notes": [], "host_crystal": {"space_group": "Pm-3m", "a_b_c_Å": {"PBEsol": [2.862, 2.862, 2.862], "r²SCAN": [2.864, 2.864, 2.864], "RPBE": [2.916, 2.916, 2.916]}, "volume_per_atom_Å3": {"PBEsol": 11.72, "r²SCAN": 11.74, "RPBE": 12.4}, "bulk_modulus_GPa": {"PBEsol": 173, "r²SCAN": 176, "RPBE": 149}, "elastic_constants_in_PBEsol_GPa": {"C11": 225, "C12": 147, "C44": 128}}, "structure_in_PBEsol": {"point_group_within_0.04_Å": "m-3m", "in_words": "One Ni has 8 Ni at 2.50 Å and 6 Al at 2.79 Å, and lies on a site of Al, which in the perfect crystal has 8 neighbours at a mean 2.48 Å.", "nearest_atoms_Å": ["Ni 0.00 0.00 0.00", "Ni -1.44 -1.44 -1.44", "Ni -1.44 -1.44 1.44", "Ni 1.44 -1.44 -1.44", "Ni 1.44 -1.44 1.44", "Ni -1.44 1.44 -1.44", "Ni -1.44 1.44 1.44", "Ni 1.44 1.44 -1.44", "Ni 1.44 1.44 1.44", "Al 0.00 0.00 2.79", "Al 2.79 0.00 0.00", "Al 0.00 0.00 -2.79", "Al 0.00 2.79 0.00", "Al -2.79 0.00 0.00", "Al 0.00 -2.79 0.00"]}, "Bader_charges_and_volumes_in_PBEsol": "Ni -0.25 e and 12.0 Å³; the perfect host's Al +1.74 e and 6.2 Å³; the perfect host's Ni -1.74 e and 17.2 Å³", "elastic_dipole_eV": {"PBEsol": [-3.4, -3.4, -3.4, 0.0, 0.0, 0.0], "r²SCAN": [-3.4, -3.4, -3.4, 0.0, 0.0, 0.0], "RPBE": [-2.5, -2.5, -2.5, 0.0, 0.0, 0.0]}, "relaxation_volume_Å3": {"PBEsol": -3.2, "r²SCAN": -3.1, "RPBE": -2.7}, "slopes_of_the_formation_energy": {"meV_per_%_of_biaxial_strain": {"(0 0 1)": {"PBEsol": 24, "r²SCAN": 25, "RPBE": 17}}, "meV_per_%_of_strain_under_uniaxial_stress": {"[1 0 0]": {"PBEsol": 7, "r²SCAN": 8, "RPBE": 5}}}, "agreement_of_the_methods": "Each of the defect's volumes and slopes has 3 methods. Of the 2 that aren't close to zero, they agree on every sign, and their range is a median 22% of the largest size.", "series_in_PBEsol": {"hydrostatic_pressure": {"volume_change_%": [-1.5, 0.0, 1.5], "pressure_GPa": [2.68, 0.0, -2.5], "defect": {"change_in_formation_energy_meV": [-52, 0, 50], "mean_distance_from_Ni_to_its_8_nearest_Ni_Å": [2.484, 2.496, 2.509]}}, "biaxial_strain_on_(0 0 1)": {"strain_%": [-2.0, -1.0, 0.0, 1.0, 2.0], "stress_GPa": [-3.42, -1.75, 0.0, 1.86, 3.87], "volume_change_per_unit_strain": 0.69, "defect": {"change_in_formation_energy_meV": [-101, -36, 0, 12, 3], "mean_distance_from_Ni_to_its_8_nearest_Ni_Å": [2.49, 2.493, 2.496, 2.505, 2.515]}}, "uniaxial_stress_along_[1 0 0]": {"strain_%": [-1.0, 0.0, 1.0], "stress_GPa": [-1.16, 0.0, 1.02], "volume_change_per_unit_strain": 0.21, "defect": {"change_in_formation_energy_meV": [-12, 0, 3], "mean_distance_from_Ni_to_its_8_nearest_Ni_Å": [2.496, 2.496, 2.5]}}}, "run_times": ["PBEsol relaxation, in the DFT code (128 atoms): 22 s on 32 vCPUs (AMD EPYC).", "PBEsol relaxation and search for lower states of the perfect supercell, in the DFT code (128 atoms): 56 s on 32 vCPUs (AMD EPYC).", "PBEsol relaxation and search for lower states, in the DFT code (128 atoms): 85 s on 32 vCPUs (AMD EPYC).", "PBEsol relaxations and searches for lower states under strain of the perfect supercell, in the DFT code, 3 runs (128 atoms): 116 to 393 s each on 32 vCPUs (AMD EPYC).", "PBEsol relaxations and searches for lower states under strain, in the DFT code, 3 runs (128 atoms): 168 to 465 s each on 32 vCPUs (AMD EPYC).", "r²SCAN relaxation and search for lower states of the perfect supercell, in the DFT code (128 atoms): 123 s on 32 vCPUs (AMD EPYC).", "r²SCAN relaxation and search for lower states, in the DFT code (128 atoms): 350 s on 32 vCPUs (AMD EPYC).", "RPBE relaxation and search for lower states of the perfect supercell, in the DFT code (128 atoms): 76 s on 32 vCPUs (AMD EPYC).", "RPBE relaxation and search for lower states, in the DFT code (128 atoms): 123 s on 32 vCPUs (AMD EPYC)."]}